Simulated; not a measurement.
{"formula": "TbIr2Si2", "space_group": "I4/mmm", "property": "surface energy and work function", "of": {"face": "(1 0 1)", "termination": "half a plane of Tb, with Ir at 0.94 Å beneath it as cut"}, "method": {"name": "r²SCAN on a slab", "program": "our DFT code", "known_error": "In our r²SCAN tests, work functions were 0.2 eV too low on average and up to 0.7 (37 faces of 16 crystals), and five elements' mean surface energies within 21% of measurement; compounds' are untested."}, "notes": ["The surface stress is rough: in our test on one face of a metal, it went from 0.8 to 1.9 N/m with the mesh and the thickness.", "The cut leaves half of one plane on each side, and a face that ends in a whole plane can have very different values.", "The cut breaks 18.3 Tb–Ir (3.21 Å), 18.3 Tb–Si (3.12 Å), 9.2 Ir–Ir (2.87 Å) and 9.2 Ir–Si (2.40 Å) bonds per nm², for the two new faces together.", "The slab is bare and stoichiometric. A learned potential (PET-OMat) chose its cut and starting positions, from which r²SCAN relaxed it. A reconstruction may have been missed, and no other thickness was tried.", "The values leave out spin–orbit coupling.", "The remaining notes are on the crystal's structure and ground state.", "Tb is calculated as trivalent, with its 4f electrons held in the core, so their moment and levels are left out. Its PAW file is pslibrary's, regenerated with an added f projector that was set by agreement with VASP.", "The ground state's values with spin–orbit coupling are our DFT code's without it, plus the changes that VASP finds in r²SCAN, since our DFT code can't add it with our PAW files that hold 4f electrons in the core."], "caution": "The crystal's structure or ground state is in some doubt; see the notes after the results.", "values": {"surface_energy_J_per_m2": 2.23, "work_function_eV": 3.23, "tensile_surface_stress_averaged_over_directions_N_per_m": 0.6, "outer_atoms_move_out_from_slab_middle_A": {"Tb": -0.19}}, "structure": {"cell": {"a": 4.063, "c": 9.941}, "sites": [["Tb", "2a", 0, 0, 0], ["Ir", "4d", 0, 0.5, 0.25], ["Si", "4e", 0, 0, 0.3777]], "relaxed_in": "r²SCAN", "starting_structure": "a measured one from the Crystallography Open Database", "slab": {"atoms": 40, "thickness_A": 15.0, "surface_cell": {"a": 5.74, "b": 8.12, "gamma": 110.7}}}, "ground_state": {"method": "r²SCAN", "program": "our DFT code", "energy_above_hull_meV_per_atom": 0, "magnetic_order_without_4f_moments": "none"}, "notes_on_the_results": {"notes": ["Another cut of this face gives 2.19 J/m².", "The remaining notes are on the crystal's structure and ground state.", "Learned potentials relaxed some other structures of this formula and put them higher, and DFT didn't calculate them, so one may still be lower."]}, "run_times": {"this_property": ["The learned potential PET-OMat, first guess at the structure, which DFT may not use (5 atoms): 9 s on 4 vCPUs (Intel Xeon).", "The learned potential PET-OMat, screening and relaxations of candidate slabs, 3 runs (at most 112 atoms): from 28 s (1 face) to 2.1 min (13 faces) on 16 vCPUs (AMD EPYC), summing to 3.5 min.", "Our DFT code, r²SCAN relaxation in a fixed cell, 5 runs (cell with vacuum): from 12 s (15 atoms, 81 k-points, 5 steps) to 73 s (40 atoms, 35 k-points, 5 steps) on 16 vCPUs (AMD EPYC), summing to 3.4 min.", "Our DFT code, r²SCAN single point, 4 runs: from 11 s (5 atoms, 14×14×14 k-mesh) to 46 s (5 atoms, 2,548 k-points) on 4 vCPUs (AMD EPYC), summing to 2.1 min.", "Our DFT code, r²SCAN single point, 6 runs: from 18 s (10 atoms, 1,372 k-points) to 78 s (40 atoms, 70 k-points, cell with vacuum) on 16 vCPUs (AMD EPYC), summing to 4.3 min.", "Together these used 3.1 vCPU-hours.", "These runs were for 5 cuts of its faces together."]}}